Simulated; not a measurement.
{"material": "P6₃/mmc Tb(10-11) on Ccce AuSn₄(001)", "family": "joints between two conductors", "design": {"substrate": "AuSn4", "film": "Tb", "fit": 1}, "method": "One abrupt interface between two stoichiometric slabs in vacuum, at 0 K, with the film strained to the substrate. Indices are on the axes of each space group's standard setting. Each crystal was relaxed beforehand in r²SCAN+rVV10 in VASP. The learned potential PET-MAD ranked its faces and endings, and with D3 chose the arrangement, and but for magnetic metals and some other magnets set the film's thinning and inner displacements and each slab's far face, which DFT holds as they are. r²SCAN+rVV10 in our DFT code (PAW, 480 eV, dipole correction) relaxed up to 6 Å on each side of the interface, and the same atoms of each slab alone, for up to three pairs of endings. The values are those of the pair with the highest work of separation less the cost of its two cuts, which is the potential's less what the bare slabs gain in DFT.", "check_against_measurements": {"summary": "The works were compared with published values for 30 pairs. The 6 pairs of solid elements, whose values rest on estimated surface energies, were 0.27 J/m² off (root mean square), but the 24 of a metal on a carbide, nitride or boride, mostly measured as liquid drops and then raised by 28% (the median by which the solid metals' calculated surface energies exceed their liquids' measured surface tensions), were 1.3 J/m² too high on average, and their differences hardly beat predicting none (1.15 against 1.26 J/m²). The work functions of 41 faces, nearly all of elements, were 0.31 eV off, and 0.11 eV too low on average. Works between other compounds, and the distance, are unchecked. About a fifth of the library was added after this comparison: most of its magnets, ordered alloys and semimetals, every crystal of over 24 atoms, and those with Pr, Nd or a noble gas.", "properties": {"work of separation": {"bar": "missed, with an error in a change of 1.18 J/m², against a bar of 0.45 and 1.44 for predicting no change", "least_change_taken_as_resolved": "1.45 J/m²"}, "contact potential": {"bar": "missed, with an error in a change of 0.41 eV, against a bar of 0.30 and 0.82 for predicting no change", "least_change_taken_as_resolved": "0.45 eV"}}}, "known_limit": "Where our DFT code holds a lanthanide's 4f shell in the core, it uses pslibrary's PAW files with an added f projector. That projector was set by agreement with VASP, so a repeat in VASP isn't wholly independent.", "warnings": ["The 4f electrons of Tb are held in the core, as for a trivalent atom, by pslibrary's PAW files with an added f projector that was set by agreement with VASP.", "Nothing tests how far the two crystals would react in time, or whether this interface could be grown. Other faces, endings or oxygen contents can give very different values."], "caution": "Some of these results are doubtful; see the notes after them.", "substrate": {"formula": "AuSn4", "space_group": "Ccce", "lattice_lengths_A": [6.533, 11.803, 6.516], "face": "(001)", "cells_in_the_ending": 1, "outer_planes_before_relaxing": "Sn₂, Au at 1.1 Å, Sn₂ at 2.2 Å", "on_the_relaxed_bare_face": "each element's outermost atom lies at a depth of 0.0 Å for Sn and 1.3 Å for Au", "bare_work_function_eV": 4.35}, "film": {"formula": "Tb", "space_group": "P6_3/mmc", "lattice_lengths_A": [3.636, 3.636, 5.632], "face": "(10-11)", "cells_in_the_ending": 1, "outer_planes_before_relaxing": "Tb, Tb at 0.5 Å, Tb at 2.7 Å", "note": "The lattice lengths are the unstrained crystal's, and the bare levels the strained film's.", "bare_work_function_eV": 3.24}, "fit": "5 cells of Tb(10-11) on 3 of AuSn₄(001), with [11-2-3] along [1-10], in 115.7 Å² and 110 atoms; the film is strained by +2.4% and −3.7% in the plane and +0.5% along its normal", "values": {"work_of_separation_J_per_m2": 2.59, "shortest_distance_across_A": 2.87, "contact_potential_eV": -1.11}, "standard_errors": {}, "definitions": {"work_of_separation_J_per_m2": "The energy to part the interface into two relaxed slabs, with the film still strained.", "shortest_distance_across_A": "The shortest distance between an atom of the substrate and one of the film.", "contact_potential_eV": "The film's work function less the substrate's, on the bare faces that join."}, "search": ["the learned potential PET-MAD, with D3's dispersion, relaxed 32 placings, and has a work of separation of 2.54 J/m² for this one", "AuSn₄ ends, before relaxing and in one cell of its face, in Sn₂, Au at 1.1 Å, Sn₂ at 2.2 Å", "Tb ends, before relaxing and in one cell of its face, in Tb, Tb at 0.5 Å, Tb at 2.7 Å", "the potential has no spin, and was given Y in place of Tb"], "other_endings": [], "bonding": "shortest distance across 2.87 Å (Tb–Au, the film's atom first); contacts within 1.17 times their covalent radii and 0.7 Å of both atoms' shortest: Tb–Au 7.8 per nm² at 2.87–3.34 Å, Tb–Sn 25.1 per nm² at 3.01–3.66 Å", "structure": {"cell_A": [[-3.266, 5.901, 0.0], [-16.331, -5.901, 0.0], [0.0, 0.0, 38.4]], "symbols": "Sn Sn Au Sn Sn Sn Sn Au Sn Sn Sn Sn Au Sn Sn Sn Sn Au Sn Sn Sn Sn Au Sn Sn Sn Sn Au Sn Sn Sn Sn Au Sn Sn Sn Sn Au Sn Sn Sn Sn Au Sn Sn Sn Sn Au Sn Sn Sn Sn Au Sn Sn Sn Sn Au Sn Sn Tb Tb Tb Tb Tb Tb Tb Tb Tb Tb Tb Tb Tb Tb Tb Tb Tb Tb Tb Tb Tb Tb Tb Tb Tb Tb Tb Tb Tb Tb Tb Tb Tb Tb Tb Tb Tb Tb Tb Tb Tb Tb Tb Tb Tb Tb Tb Tb Tb Tb", "substrate_atoms": 60, "positions_from_the_learned_potential_A": [[-7.78, 1.39, 6.75], [-5.27, -1.39, 6.76], [-9.79, 0.01, 7.98], [-12.04, 1.56, 8.67], [-4.28, 4.35, 8.67], [-8.62, 1.58, 9.94], [-4.44, -1.57, 9.93], [-13.07, 0.0, 10.95], [-10.87, 1.55, 12.02], [-5.46, 4.36, 12.02], [-7.6, 1.55, 13.12], [-5.46, -1.55, 13.12], [-9.73, -0.11, 14.21], [-11.91, 1.23, 15.21], [-4.26, 5.02, 15.48], [-7.75, 1.33, 15.9], [-4.35, -1.51, 16.33], [-12.47, 1.29, 17.96], [-8.2, 1.7, 18.67], [-5.26, 4.32, 18.3], [-1.25, 1.39, 6.75], [-18.33, -1.39, 6.76], [-3.26, 0.01, 7.98], [-5.51, 1.56, 8.67], [-14.08, -1.55, 8.67], [-2.09, 1.58, 9.94], [-17.5, -1.57, 9.93], [-6.53, 0.0, 10.95], [-4.33, 1.55, 12.02], [-15.26, -1.55, 12.02], [-1.07, 1.55, 13.12], [-18.53, -1.55, 13.12], [-3.29, -0.04, 14.13], [-4.82, 1.95, 15.32], [-14.13, -1.07, 15.36], [-17.36, -3.88, 17.18], [-17.55, -0.93, 16.78], [-6.04, 0.09, 17.95], [-3.8, 1.76, 18.09], [-15.0, 0.05, 18.05], [-14.31, 1.39, 6.75], [-11.8, -1.39, 6.76], [-16.33, 0.01, 7.98], [-15.31, -4.35, 8.67], [-7.55, -1.55, 8.67], [-15.16, 1.58, 9.94], [-10.97, -1.57, 9.93], [-16.33, -5.9, 10.95], [-14.13, -4.36, 12.02], [-8.73, -1.55, 12.02], [-14.13, 1.55, 13.12], [-12.0, -1.55, 13.12], [-16.39, 0.01, 14.14], [-14.89, -4.03, 15.33], [-7.69, -1.82, 15.16], [-10.89, -2.62, 16.39], [-10.37, -0.55, 18.39], [-15.68, -5.48, 18.92], [-13.31, -3.23, 18.07], [-7.64, -2.24, 18.07], [-9.71, -1.52, 31.65], [-12.21, 0.96, 31.25], [-12.09, -1.62, 29.03], [-14.56, 0.89, 28.58], [-11.87, 0.67, 26.21], [-11.07, -2.7, 25.77], [-14.2, 0.64, 23.34], [-10.81, -0.52, 23.07], [-10.64, -3.19, 20.14], [-13.05, -0.74, 20.26], [-12.32, -3.88, 31.65], [-14.82, -1.4, 31.25], [-14.71, -3.98, 29.03], [-17.17, -1.47, 28.58], [-14.48, -1.69, 26.21], [-16.95, 0.84, 25.77], [-16.84, -1.76, 23.3], [-13.44, -2.75, 23.05], [-16.65, 0.66, 20.68], [-15.83, -2.66, 19.86], [-18.2, -0.34, 31.65], [-17.43, -3.76, 31.25], [-4.25, 5.46, 29.03], [-3.45, 2.07, 28.58], [-17.09, -4.05, 26.21], [-3.23, 4.38, 25.77], [-3.17, 1.83, 23.43], [-16.04, -5.13, 22.98], [-2.92, 4.02, 20.57], [-1.94, 0.75, 20.32], [-4.48, 3.2, 31.65], [-3.71, -0.22, 31.25], [-6.87, 3.1, 29.03], [-6.07, -0.29, 28.58], [-3.38, -0.51, 26.21], [-5.84, 2.02, 25.77], [-5.76, -0.54, 23.36], [-5.61, 4.38, 23.04], [-5.63, 1.85, 20.63], [-4.74, -1.45, 20.0], [-7.09, 0.84, 31.65], [-9.59, 3.32, 31.25], [-9.48, 0.74, 29.03], [-8.68, -2.65, 28.58], [-9.26, 3.03, 26.21], [-8.45, -0.34, 25.77], [-8.38, -2.98, 23.49], [-8.24, 1.98, 23.04], [-8.12, -0.68, 20.76], [-10.64, 1.79, 20.46]], "relaxed_positions_A": [[-7.78, 1.39, 6.75], [-5.27, -1.39, 6.76], [-9.79, 0.01, 7.98], [-12.04, 1.56, 8.67], [-4.28, 4.35, 8.67], [-8.62, 1.58, 9.94], [-4.44, -1.57, 9.93], [-13.07, 0.0, 10.95], [-10.87, 1.55, 12.02], [-5.46, 4.36, 12.02], [-7.6, 1.55, 13.12], [-5.46, -1.55, 13.12], [-9.73, -0.09, 14.18], [-11.94, 1.21, 15.2], [-4.3, 4.76, 15.35], [-7.96, 1.38, 15.92], [-4.38, -1.48, 16.34], [-12.47, 1.29, 17.96], [-8.21, 1.79, 18.75], [-5.18, 4.42, 18.21], [-1.25, 1.39, 6.75], [-18.33, -1.39, 6.76], [-3.26, 0.01, 7.98], [-5.51, 1.56, 8.67], [-14.08, -1.55, 8.67], [-2.09, 1.58, 9.94], [-17.5, -1.57, 9.93], [-6.53, 0.0, 10.95], [-4.33, 1.55, 12.02], [-15.26, -1.55, 12.02], [-1.07, 1.55, 13.12], [-18.53, -1.55, 13.12], [-3.28, -0.04, 14.12], [-4.97, 1.83, 15.29], [-14.14, -1.19, 15.35], [-17.46, -3.71, 17.31], [-17.54, -0.81, 16.83], [-6.14, 0.17, 17.88], [-3.85, 1.76, 18.14], [-14.97, 0.09, 18.08], [-14.31, 1.39, 6.75], [-11.8, -1.39, 6.76], [-16.33, 0.01, 7.98], [-15.31, -4.35, 8.67], [-7.55, -1.55, 8.67], [-15.16, 1.58, 9.94], [-10.97, -1.57, 9.93], [-16.33, -5.9, 10.95], [-14.13, -4.36, 12.02], [-8.73, -1.55, 12.02], [-14.13, 1.55, 13.12], [-12.0, -1.55, 13.12], [-16.37, -0.0, 14.13], [-15.13, -4.14, 15.28], [-7.69, -1.86, 15.14], [-10.92, -2.68, 16.48], [-10.38, -0.49, 18.41], [-15.66, -5.35, 18.9], [-13.34, -3.19, 18.13], [-7.72, -2.21, 18.09], [-9.63, -1.55, 31.59], [-12.13, 0.93, 31.19], [-12.02, -1.65, 28.97], [-14.49, 0.86, 28.53], [-11.8, 0.64, 26.15], [-10.99, -2.73, 25.72], [-14.18, 0.7, 23.29], [-10.75, -0.56, 23.04], [-10.61, -3.16, 20.12], [-13.04, -0.74, 20.32], [-12.25, -3.91, 31.59], [-14.75, -1.43, 31.19], [-14.63, -4.01, 28.97], [-17.1, -1.5, 28.53], [-14.41, -1.72, 26.15], [-16.87, 0.81, 25.72], [-16.79, -1.79, 23.26], [-13.4, -2.69, 23.11], [-16.66, 0.74, 20.73], [-15.84, -2.55, 19.92], [-18.13, -0.37, 31.59], [-17.36, -3.79, 31.19], [-4.18, 5.43, 28.97], [-3.38, 2.04, 28.53], [-17.02, -4.08, 26.15], [-3.16, 4.35, 25.72], [-3.15, 1.86, 23.4], [-15.99, -5.15, 23.01], [-2.88, 4.08, 20.52], [-1.88, 0.8, 20.36], [-4.41, 3.17, 31.59], [-3.64, -0.25, 31.19], [-6.79, 3.07, 28.97], [-5.99, -0.32, 28.53], [-3.3, -0.54, 26.15], [-5.77, 1.99, 25.72], [-5.7, -0.55, 23.29], [-5.53, 4.41, 23.05], [-5.65, 1.95, 20.66], [-4.69, -1.29, 19.88], [-7.02, 0.81, 31.59], [-9.52, 3.29, 31.19], [-9.41, 0.71, 28.97], [-8.61, -2.68, 28.53], [-9.18, 3.0, 26.15], [-8.38, -0.37, 25.72], [-8.36, -2.97, 23.5], [-8.23, 1.98, 23.05], [-8.09, -0.64, 20.78], [-10.64, 1.82, 20.54]], "largest_force_eV_per_A": 0.042}, "notes_on_the_results": {"warnings": ["The joined cell has rearranged, moving an atom of Sn in AuSn₄ by 2.7 Å, and another search could end elsewhere.", "In the joined cell, through much of the slab of AuSn₄, some distances between neighbours have changed by about 0.4 Å beyond any strain, so it may no longer have the structure that is named."]}, "run_times": ["structure search with the learned potential PET-MAD and D3 (110 atoms): 196 s on 16 vCPUs (AMD EPYC).", "r²SCAN+rVV10 relaxation of a slab in our DFT code, 3 runs (50 to 110 atoms): 184 to 718 s each on 16 vCPUs (Intel Xeon).", "r²SCAN+rVV10 single point of a slab in our DFT code, 3 runs (50 to 110 atoms): 109 to 495 s each on 16 vCPUs (Intel Xeon)."]}